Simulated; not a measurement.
{"formula": "FeBr2", "space_group": "P-3m1", "property": "a calculation that gave no result", "of": "relaxed structure and ground state", "method": {"name": "r²SCAN-L", "program": "VASP 6.6.1", "in_general": "The crystal is relaxed with density functional theory in VASP, a plane-wave PAW code, using r²SCAN-L, a meta-GGA functional that takes the density's Laplacian in place of the orbitals' kinetic energy, with spin. DFT starts from a learned potential's guess (PET-MAD or PET-OMat) where that lies near the starting structure, and from the starting structure too where the guess goes far. A few collinear magnetic orders are tried wherever a moment survives, and the relaxation keeps the starting symmetry unless such an order lowers it. All this is at 0 K, for perfectly ordered crystals, without zero-point energy, spin–orbit coupling, a Hubbard U or long-range dispersion forces. VASP gives the energies, forces and stresses, and our own optimiser moves the atoms and the cell, with the stress corrected for the finite cutoff. With moments it converges badly in VASP at these settings. In our tests on 16 small magnets a tenth of its runs failed, and only four crystals had a result after four or more hours on 16 CPUs. Four elements that it doesn't take here converged in it to energies that seem too low by over 0.1 eV per atom, and a compound could do the same."}, "notes": ["Its times may leave out other runs that it had begun."], "structure": {"relaxed_in": null, "starting_structure": "a measured one from the Crystallography Open Database", "before_relaxation": {"space_group": "P-3m1", "cell": {"a": 3.776, "c": 6.227}, "sites": [["Fe", "1a", 0, 0, 0], ["Br", "2d", "1/3", "2/3", 0.2381]]}}, "notes_on_the_results": {"notes": ["The electrons settled in another state when the bands were calculated."]}, "run_times": {"this_calculation": ["VASP, r²SCAN-L single point, 12 runs (light settings): from 61 s (3 atoms, 196 k-points) to 12 min (6 atoms, 96 k-points, spin-polarised) on 4 vCPUs (AMD EPYC), summing to 62 min.", "VASP, r²SCAN-L single point, 6 runs (spin-polarised): from 5.4 min (12 atoms, 48 k-points, light settings) to 30 min (6 atoms, 128 k-points) on 16 vCPUs (AMD EPYC), summing to 68 min.", "The learned potential PET-OMat, finite-difference Hessian to precondition DFT's relaxation, 9 runs: from 8 s to 12 s (both of those: 6 atoms) on 4 vCPUs (AMD EPYC), summing to 91 s.", "VASP, r²SCAN-L relaxation, 4 runs (spin-polarised): from 22 min (6 atoms, 60 k-points, 5 steps) to 1.8 h (6 atoms, 54 k-points, 20 steps) on 16 vCPUs, summing to 4.8 h.", "VASP, r²SCAN-L relaxation (6 atoms, 288 k-points, spin-polarised, 6 steps): 46 min on 32 vCPUs (AMD EPYC).", "VASP, r²SCAN-L relaxation, with its SCF unconverged, 7 runs (spin-polarised): from 21 min (3 atoms, 144 k-points) to 2.4 h (6 atoms, 135 k-points) on 16 vCPUs (AMD EPYC), summing to 7.7 h.", "VASP, check of an input that wasn't run, unfinished, 4 runs: 1 to 2 s each on 16 vCPUs, summing to 6 s.", "VASP, r²SCAN-L relaxation, unconverged (6 atoms, 60 k-points, spin-polarised, 26 steps): 3.6 h on 16 vCPUs (AMD EPYC).", "VASP, r²SCAN-L single point with band energies, 3 runs (6 atoms, 288 k-points, bands at 204 k-points, spin-polarised): 9.4 to 20 min each on 16 vCPUs (AMD EPYC), summing to 44 min.", "Together these used 315 vCPU-hours."]}}